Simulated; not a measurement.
{"title": "Selective deposition: Ru(tmm)(CO)₃ [tricarbonyl(trimethylenemethane)ruthenium] on a layer of the inhibitor Hacac [acetylacetone (enol)] on amorphous Ta₂O₅ with 4.7 OH per nm²", "layer": {"each_molecule_binds_by": "Hacac + OH* → C₅H₇O₂* + H₂O", "note": "The layer is taken as given here, whether or not it would form and last at a process's temperature."}, "notation": "A star marks what is bound to the surface, and an inhibitor's group is written as its formula in square brackets.", "series": [{"series": "Selective deposition: Ru(tmm)(CO)₃ [tricarbonyl(trimethylenemethane)ruthenium] on a layer of Hacac [acetylacetone (enol)] on each surface", "what_changes": "the surface"}, {"series": "Selective deposition: each precursor on a layer of Hacac [acetylacetone (enol)] on amorphous Ta₂O₅ with 4.7 OH per nm²", "what_changes": "the precursor"}, {"series": "Selective deposition: Ru(tmm)(CO)₃ [tricarbonyl(trimethylenemethane)ruthenium] on a layer of each inhibitor on amorphous Ta₂O₅ with 4.7 OH per nm²", "what_changes": "the inhibitor"}], "method": {"slab": "The slab was cut from a glass that the learned potential PET-MAD-S 1.6 quenched from the melt, and that r²SCAN+rVV10 relaxed to zero stress. Its lower part is held, and carries three split water molecules. That potential placed the water, and annealed the slab, and r²SCAN+rVV10 then chose among several forms. Learned potentials proposed the layer's packing. For this record DFT relaxed all but the 49 held atoms of the slab's 150 (Ta₂₄C₂₀H₃₆O₇₀), in a periodic cell of 11.13 by 11.42 Å at 92° (1.27 nm²) that is 35 Å high. Those atoms and that height are the full layer's.", "dft": "Plane-wave PAW DFT, with a cutoff of 540 eV (around which the plane waves fade out), the Γ point alone, Gaussian smearing of 0.01 eV and a dipole correction. Each gas is one molecule in a box, at the same cutoff. Structures were converged on r²SCAN+rVV10's own forces, to 0.05 eV/Å, or at worst 0.1, unless a doubt says otherwise, by our optimiser, in which a learned potential only chooses the next point. Each energy is then a single point with a search for lower electronic states, magnetic ones included. The values in HSE06-D3(BJ), optB88-vdW, rev-vdW-DF2 and ωB97M-V are such single points on r²SCAN+rVV10's structures, and not those methods' own minima or saddles.", "search": "The structures were proposed by the potential PET-MAD (PET-MAD-S 1.6, learned from r²SCAN without spin), with D3(BJ) added. For binding, the whole precursor was dropped on the layer from up to 32 starts, and the lowest were briefly annealed with the layer. A reaction's own start counts as bound too, unless the potential's way in to it has a hump that would hinder it. A lower start behind such a hump is noted, or listed as a reaction if it binds by over 1.8 eV. Each search's energies count from the lowest, in DFT, of a few forms of the layer alone, among them any lower one that it had itself made. These reactions were searched, unless a note says otherwise: the sort that is fastest on the clean face and up to two others, at the roomiest places that the layer leaves, and the likeliest of a few sorts of attack on the inhibitor. For each, the precursor was lowered into the layer from up to 32 starts, held with its bonds half made, and annealed. The lowest structures were climbed to saddles, or scanned along those bonds. Where the top was low, the precursor was also drawn back out by stages, to look for a higher point on its way in. DFT then converged the best path's top and its products, but didn't follow the path between them. A saddle has a negative curvature in DFT along the reacting bonds, and may have soft unstable motions besides. Where none was reached, the top is a structure that springs held, without the springs' energy, which can lie above or below the true saddle. Where the way in has a top too, the values are for the one whose free energy at 500 K is estimated to be higher, and each rate takes whichever is higher by its own method and temperature. A second learned potential also annealed some of the best structures, and its structure is used where DFT found that clearly lower. A lower pose or path, or another reaction altogether, may exist.", "states": "All of these are r²SCAN+rVV10's, unless a key names another method. An atom's number is its place in the cell, and a bonded neighbour is any atom within about 1.3 times the sum of the covalent radii, which at a saddle can be a mere contact. Energies count from the surface before the step, with any arriving gas far away. A slab's gap and edges are those of the whole thin slab at its k-points, surface states and underside included, so they aren't the material's own. The dipole is the whole cell's, and is positive where its positive end is on top. The room above a site is the mean distance to the inhibitors' nearest heavy atom from points 1.5, 3 and 4.5 Å above it, each counted up to 6 Å. Positions are those of the precursor and the atoms that hold it, with the vacuum along +z.", "rates": "Rates are by transition-state theory, from each named method's energies on r²SCAN+rVV10's structures, with a value for each temperature. The spread is the range of the methods' logarithms. rev-vdW-DF2 and optB88-vdW are close kin, so their agreement shows little. Gases are ideal, with their translation, rigid rotation, symmetry number and spin. Calculated vibrations are r²SCAN+rVV10's harmonic ones, of the whole molecule and of the surface's light atoms that it engages. A small imaginary one counts as real, and any under 50 cm⁻¹ is raised to that. Estimated vibrations come from a rule of ours, which turns a gas's rigid motions into soft vibrations and is fitted to calculated ones, so their prefactors are only typical ones. On 919 calculated states, most of them outside that fit, it misses the free energy's thermal part by 12% on average (about 13-fold in a rate at 280 °C), and by far more with bulky ligands, so it's shifted to match a like calculated state where there is one. For a bulky precursor that is bonded or reacting on an insulator's layer, that shift instead comes from fits of ours to how tightly its structure is held, made on about 4,000 calculated states. With each face left out in turn, they miss those states' thermal part by 5% on average (about threefold in a rate at 250 °C). They're less sure in the most crowded states, and at a top that is no saddle. Every site is taken to cover 0.2 nm², to match the calculated one, to ignore its neighbours and to trap each molecule that strikes it while it's empty. Desorption follows from that by detailed balance. “At once” marks a constant over kT/h, about 10¹³ s⁻¹, where this theory fails and no spread is given. A reaction's rate is how fast an unreacted site is converted for good, if that were its only reaction. A product can fall back until its by-product leaves, or until a further step uses it up, which is assumed to take a second. Only the time that a site spends unreacted is counted, so a rate can exceed that step's. The rate includes the wait for a molecule, so it can't exceed the collisions, and methods that all reach that limit may still differ on the barrier. Tunnelling, other conformers and a weakly bound molecule's free gliding are left out, so the spread isn't the whole error. These are single steps on an ideal face, and not rates of growth."}, "known_errors": ["This method's transition states missed our check against measurements: r²SCAN+rVV10 put 18 of 19, mostly of small molecules on silicon and metals, lower against the gas than experiments do, and was off by 0.38 eV on average (76% of their mean size, or 3.7 decades in a rate at 250 °C), and rev-vdW-DF2 by 0.30 eV (59%). A second check judged r²SCAN+rVV10's mean errors by pass marks that we fixed beforehand. Its measurements are mostly of small molecules, and its desorptions mostly of weakly bound ones, near 200 K. The 55 free-energy barriers to desorption from metals were 22% off, mostly too high, which passes, but is no better than guessing one value for all (rev-vdW-DF2 was 30% off, mostly too low, and misses). Without Au and Ag r²SCAN+rVV10's error is 32%, which would miss. The 31 on bare oxides and graphite were 18% off, which passes (rev-vdW-DF2 was 29% off, and misses). The 20 prefactors of desorption were 1.5 decades off, mostly too high, which only just passes, but is no better than guessing one value for all. The 16 free-energy barriers to a first reaction on metals were 26% off, mostly too low, which misses (rev-vdW-DF2 was 26% off, mostly too low, and misses). The 14 free-energy barriers to a layer's decomposition on metals were 51% off, mostly too high, which misses, and is no better than guessing one value for all (rev-vdW-DF2 was 50% off, and misses). The worst was four times too high, in a perfect layer that left its fragments no free site, and 3 more layers gave no value. The 10 chances that a precursor reacts at a collision were 4.2 decades off, too high in 8, which misses, and is no better than guessing one value for all (rev-vdW-DF2 was 4.0 decades off, too high in 8, and misses). About half of those references are our estimates from the dose that saturates a face, whereas the calculation is for its best site. The 12 chances that H₂ or CH₄ reacts at a collision with a metal were 1.6 decades off, too high in 12, which passes (rev-vdW-DF2 was 1.0 decades off, too high in 10, and passes). The 43 full layers' densities were 27% off, which misses. On metals the outcome was right for 42 of 43 molecules that react on heating, and 18 of 27 that leave whole, which misses. Another 5 of its slowest cases hadn't ended. No rate was checked for a precursor of Mo, Ru or Hf, on a native oxide, or for any precursor on a layer.", "The layer is one packing in a small periodic cell, on an ideal slab, and a missing molecule repeats in every cell. A real layer has a range of gaps, and boundaries and dirt, and can spread aside to make room. A co-reactant can also change it, as by hydrolysing a silane's remaining ligands. So these numbers don't say whether a real film grows. No barrier in a layer has been checked against a measurement.", "Forty cases on layers were searched again, from another seed and with twice the effort. In r²SCAN+rVV10, 76 bound states moved by 0.06 eV on average (5% of the binding), and three were lower by 0.2 to 0.9 eV. 126 reactions' tops moved by 0.15 eV (13% of their mean distance from the gas's level): 12 were lower by 0.2 to 1.3 eV, and 14 higher by 0.2 to 1.0. So the fastest rate at 250 °C moved over a hundredfold on 17 of 75 faces. Both searches share their potentials and their rules for sites, and can miss the same path.", "Outside the rates, energies are electronic ones, extrapolated to no smearing, with no zero-point, thermal or entropy terms and no spin–orbit coupling. They hold for this slab and coverage, and the slab's size wasn't varied for this case.", "These are calculated steps on ideal slabs, and no forecast of whether or where a film grows, even where the methods agree. A rule that we built on such steps called 22 of 50 published cases of selective deposition rightly (44%), where always saying “no selectivity” gets 25.", "The Ta₂O₅ slab isn't in its lowest form. The values here count from the slab as it was prepared, unless they say otherwise."], "doubts": ["This is one patch of 1.3 nm² of one glass, whose sites differ from each other and from other patches'."], "on_the_full_layer": {"the_layer_alone": {"room_above_the_roomiest_site_Å": 3.3, "gap_eV": {"r²SCAN+rVV10": 2.65, "HSE06-D3(BJ)": 3.47}, "band_edges_from_the_vacuum_eV": {"r²SCAN+rVV10": {"highest_filled": -5.22, "lowest_empty": -2.57}, "HSE06-D3(BJ)": {"highest_filled": -5.68, "lowest_empty": -2.21}}, "dipole_e_Å": 0.88}, "binding": {"value": {"quantity": "adsorption energy of the whole precursor, which is negative where it binds", "eV": {"r²SCAN+rVV10": -0.72, "HSE06-D3(BJ)": -0.74, "optB88-vdW": -0.89, "rev-vdW-DF2": -0.63, "ωB97M-V": -0.77}, "agreement": "The slab's 5 methods with dispersion agree on the sign, and span 0.26 eV, or 36% of r²SCAN+rVV10's value."}, "held_by": "no bond or hydrogen bond, going by distances", "shortest_distances_Å": {"its H to the face's O": 2.56}, "height_of_its_Ru_above_the_undisturbed_layer's_highest_heavy_atom_Å": 0.3, "bader_charge_of_the_bound_molecule_e": -0.01}, "reactions": [{"sort": "addition of the face's O–H to its tmm ligand and its Ru", "equation": "O–H* + Ru(tmm)(CO)₃ → O–Ru(CO)₃(tmm·H)*"}, {"sort": "loss of its CO to the gas", "equation": "Ru(tmm)(CO)₃ → Ru(tmm)(CO)₂* + CO", "outcome": "DFT converged a saddle. On the way in between the inhibitors, the potential found no hump that lay above both its own top of the reaction and a level 1.1 eV under the gas.", "doubts": ["Some of these results are doubtful; see the notes after them."], "values": [{"quantity": "energy of the saddle, from the layer and the gas apart", "eV": {"r²SCAN+rVV10": 1.31, "HSE06-D3(BJ)": 1.31, "optB88-vdW": 1.03, "rev-vdW-DF2": 1.38, "ωB97M-V": 1.06}, "agreement": "The slab's 5 methods with dispersion agree on the sign, and span 0.35 eV, or 27% of r²SCAN+rVV10's value."}, {"quantity": "barrier, from the bound precursor to the saddle", "eV": {"r²SCAN+rVV10": 2.03, "HSE06-D3(BJ)": 2.05, "optB88-vdW": 1.92, "rev-vdW-DF2": 2.01, "ωB97M-V": 1.83}, "agreement": "The slab's 5 methods with dispersion span 0.22 eV, or 11% of r²SCAN+rVV10's value."}, {"quantity": "that top less the same reaction's on the clean face, each from its own reactants apart, in its own cell and at its own best site, which needn't be the same one", "eV": {"r²SCAN+rVV10": 0.62, "HSE06-D3(BJ)": 0.66, "optB88-vdW": 0.48, "rev-vdW-DF2": 0.5, "ωB97M-V": 0.42}, "agreement": "The slab's 5 methods with dispersion agree on the sign, and span 0.24 eV, or 39% of r²SCAN+rVV10's value."}, {"quantity": "reaction energy with all the products on the surface, from the layer and the gas apart", "eV": {"r²SCAN+rVV10": 0.79, "HSE06-D3(BJ)": 0.8, "optB88-vdW": 0.59, "rev-vdW-DF2": 0.95, "ωB97M-V": 0.49}, "agreement": "The slab's 5 methods with dispersion agree on the sign, and span 0.46 eV, or 58% of r²SCAN+rVV10's value."}, {"quantity": "reaction energy with its last product in the gas, from the layer and the gas apart", "eV": {"r²SCAN+rVV10": 0.87, "HSE06-D3(BJ)": 0.88, "optB88-vdW": 0.68, "rev-vdW-DF2": 1.01, "ωB97M-V": 0.55}, "agreement": "The slab's 5 methods with dispersion agree on the sign, and span 0.46 eV, or 53% of r²SCAN+rVV10's value."}], "states": [{"state": "the reaction's top", "energy_eV": 1.31, "lengths_Å": {"Ru151–O92": 3.6, "Ru151–C162": 2.89}, "height_of_its_Ru_above_the_undisturbed_layer's_highest_heavy_atom_Å": -0.3, "bonded_neighbours_Å": {"O92": "H93 0.99, Ta77 1.87", "Ru151": "C166 1.88, C164 1.88, C153 2.07, C155 2.12, C154 2.27, C152 2.29", "C162": "O163 1.13"}, "bader_charges_e": {"O92": -1.23, "Ru151": 0.87, "C162": 1.18}, "gap_eV": {"r²SCAN+rVV10": 2.58, "HSE06-D3(BJ)": 3.4}, "dipole_e_Å": 0.78}, {"state": "the products on the surface", "energy_eV": 0.79, "lengths_Å": {"Ru151–O92": 2.29, "Ru151–C162": 5.3}, "height_of_its_Ru_above_the_undisturbed_layer's_highest_heavy_atom_Å": -1.5, "bonded_neighbours_Å": {"O92": "H93 0.98, Ta77 1.98, Ru151 2.29", "Ru151": "C166 1.87, C164 1.88, C153 2.06, C155 2.15, C154 2.25, C152 2.25, O92 2.29", "C162": "O163 1.13"}, "bader_charges_e": {"O92": -1.23, "Ru151": 0.93, "C162": 1.21}, "gap_eV": {"r²SCAN+rVV10": 2.3, "HSE06-D3(BJ)": 3.11}, "dipole_e_Å": 0.48}, {"state": "the surface without what leaves", "energy_eV": 0.87, "lengths_Å": {"Ru151–O92": 2.3}, "height_of_its_Ru_above_the_undisturbed_layer's_highest_heavy_atom_Å": -1.5, "bonded_neighbours_Å": {"O92": "H93 0.98, Ta77 1.98, Ru151 2.30", "Ru151": "C166 1.87, C164 1.88, C153 2.06, C155 2.15, C154 2.25, C152 2.25, O92 2.30"}, "bader_charges_e": {"O92": -1.23, "Ru151": 0.93}, "gap_eV": {"r²SCAN+rVV10": 2.3, "HSE06-D3(BJ)": 3.1}, "dipole_e_Å": 0.52}], "positions_Å": {"the reaction's top": "Ta77 6.69 0.37 16.03; O92 6.31 -0.24 17.75; H93 6.14 -1.02 18.34; Ru151 7.03 0.31 21.24; C152 7.45 -0.41 23.37; C153 6.51 0.64 23.21; C154 5.24 0.34 22.65; C155 7.10 1.86 22.69; H156 8.45 -0.18 23.73; H157 7.09 -1.41 23.59; H158 4.56 1.15 22.44; H159 4.79 -0.63 22.84; H160 6.44 2.70 22.48; H161 8.10 2.12 23.01; C162 8.06 -2.38 21.05; O163 7.95 -3.34 21.65; C164 8.78 0.58 20.61; O165 9.86 0.88 20.34; C166 6.21 1.41 19.96; O167 5.70 2.25 19.36"}, "notes_on_the_results": {"doubts": ["Its saddle wasn't followed down to the reactants and the products."]}}, {"sort": "an attack at a lone pair of the inhibitor's O", "equation": "[C₅H₇O₂]* + Ru(tmm)(CO)₃ → [C₅H₇O₂]Ru(tmm)(CO)₂* + CO", "outcome": "DFT converged a saddle. On the way in between the inhibitors, the potential found no hump that lay above both its own top of the reaction and a level 1.1 eV under the gas.", "doubts": ["Its by-product was started where a simple model of dispersion holds it well, so it may bind more strongly elsewhere on the surface.", "Some of these results are doubtful; see the notes after them."], "values": [{"quantity": "energy of the saddle, from the layer and the gas apart", "eV": {"r²SCAN+rVV10": 1.55, "HSE06-D3(BJ)": 1.58, "optB88-vdW": 1.32, "rev-vdW-DF2": 1.61, "ωB97M-V": 1.49}, "agreement": "The slab's 5 methods with dispersion agree on the sign, and span 0.29 eV, or 19% of r²SCAN+rVV10's value."}, {"quantity": "barrier, from the bound precursor to the saddle", "eV": {"r²SCAN+rVV10": 2.27, "HSE06-D3(BJ)": 2.31, "optB88-vdW": 2.21, "rev-vdW-DF2": 2.24, "ωB97M-V": 2.26}, "agreement": "The slab's 5 methods with dispersion span 0.10 eV, or 4% of r²SCAN+rVV10's value."}, {"quantity": "reaction energy with all the products on the surface, from the layer and the gas apart", "eV": {"r²SCAN+rVV10": 0.89, "HSE06-D3(BJ)": 0.85, "optB88-vdW": 0.71, "rev-vdW-DF2": 1.02, "ωB97M-V": 0.65}, "agreement": "The slab's 5 methods with dispersion agree on the sign, and span 0.37 eV, or 42% of r²SCAN+rVV10's value."}, {"quantity": "reaction energy with its last product in the gas, from the layer and the gas apart", "eV": {"r²SCAN+rVV10": 1.06, "HSE06-D3(BJ)": 1.03, "optB88-vdW": 0.93, "rev-vdW-DF2": 1.17, "ωB97M-V": 0.84}, "agreement": "The slab's 5 methods with dispersion agree on the sign, and span 0.33 eV, or 31% of r²SCAN+rVV10's value."}], "states": [{"state": "the reaction's top", "energy_eV": 1.55, "lengths_Å": {"Ru151–O139": 2.65, "Ru151–C162": 2.56}, "height_of_its_Ru_above_the_undisturbed_layer's_highest_heavy_atom_Å": 0.4, "bonded_neighbours_Å": {"O139": "C138 1.24", "Ru151": "C166 1.87, C164 1.88, C153 2.07, C155 2.14, C154 2.25, C152 2.29", "C162": "O163 1.14"}, "bader_charges_e": {"O139": -1.19, "Ru151": 0.91, "C162": 1.1}, "gap_eV": {"r²SCAN+rVV10": 1.62, "HSE06-D3(BJ)": 2.48}, "dipole_e_Å": 0.1}, {"state": "the products on the surface", "energy_eV": 0.89, "lengths_Å": {"Ru151–O139": 2.16, "Ru151–C162": 5.74}, "height_of_its_Ru_above_the_undisturbed_layer's_highest_heavy_atom_Å": -0.1, "bonded_neighbours_Å": {"O139": "C138 1.25, Ru151 2.16", "Ru151": "C166 1.87, C164 1.88, C153 2.06, C155 2.18, C154 2.23, C152 2.24, O139 2.16", "C162": "O163 1.13"}, "bader_charges_e": {"O139": -1.19, "Ru151": 0.96, "C162": 1.21}, "gap_eV": {"r²SCAN+rVV10": 1.85, "HSE06-D3(BJ)": 2.69}, "dipole_e_Å": 0.0}, {"state": "the surface without what leaves", "energy_eV": 1.06, "lengths_Å": {"Ru151–O139": 2.16}, "height_of_its_Ru_above_the_undisturbed_layer's_highest_heavy_atom_Å": 0.0, "bonded_neighbours_Å": {"O139": "C138 1.25, Ru151 2.16", "Ru151": "C166 1.87, C164 1.88, C153 2.06, C155 2.18, C154 2.23, C152 2.25, O139 2.16"}, "bader_charges_e": {"O139": -1.18, "Ru151": 0.96}, "gap_eV": {"r²SCAN+rVV10": 1.86, "HSE06-D3(BJ)": 2.69}, "dipole_e_Å": -0.01}], "notes_on_the_results": {"doubts": ["Its saddle wasn't followed down to the reactants and the products."]}}], "rates": {"celsius": [150, 250, 350], "gas_pressure_Pa": 10, "log10_collisions_with_a_site_per_second": [4.2, 4.2, 4.1], "the_whole_molecule": {"vibrations": "estimated", "entropy_of_adsorption_J_per_mol_K_at_250_C_and_1_bar": -184, "desorption": {"log10_prefactor_per_second_at_250_C": 17.6, "arrhenius_activation_energy_eV_at_250_C": {"r²SCAN+rVV10": 0.61, "rev-vdW-DF2": 0.52, "optB88-vdW": 0.78, "HSE06-D3(BJ)": 0.62, "ωB97M-V": 0.66}, "log10_rate_constant_per_second": {"r²SCAN+rVV10": [10.3, 11.7, 12.6], "rev-vdW-DF2": [11.4, 12.6, "at once"], "optB88-vdW": [8.3, 10.1, 11.2], "HSE06-D3(BJ)": [10.1, 11.6, 12.5], "ωB97M-V": [9.7, 11.2, 12.2], "spread": [3.1, 2.5, null]}}, "log10_share_of_sites_taken_if_it_did_not_react": {"r²SCAN+rVV10": [-6.1, -7.5, -8.5], "rev-vdW-DF2": [-7.2, -8.4, -9.2], "optB88-vdW": [-4.0, -5.9, -7.1], "HSE06-D3(BJ)": [-5.9, -7.4, -8.4], "ωB97M-V": [-5.5, -7.1, -8.1], "spread": [3.2, 2.5, 2.1]}}, "reactions": [{"equation": "O–H* + Ru(tmm)(CO)₃ → O–Ru(CO)₃(tmm·H)*"}, {"equation": "Ru(tmm)(CO)₃ → Ru(tmm)(CO)₂* + CO", "vibrations": "estimated", "over_its_transition_state_from_the_bound_molecule": {"log10_prefactor_per_second_at_250_C": 13.2, "arrhenius_activation_energy_eV_at_250_C": {"r²SCAN+rVV10": 2.0, "rev-vdW-DF2": 1.98, "optB88-vdW": 1.89, "HSE06-D3(BJ)": 2.02, "ωB97M-V": 1.8}, "log10_rate_constant_per_second": {"r²SCAN+rVV10": [-10.6, -6.1, -3.0], "rev-vdW-DF2": [-10.4, -5.9, -2.8], "optB88-vdW": [-9.3, -5.0, -2.1], "HSE06-D3(BJ)": [-10.8, -6.2, -3.1], "ωB97M-V": [-8.2, -4.1, -1.3], "spread": [2.6, 2.1, 1.8]}}, "log10_reverse_rate_constant_per_second": {"r²SCAN+rVV10": [7.0, 8.1, 8.9], "rev-vdW-DF2": [8.0, 9.0, 9.6], "optB88-vdW": [7.9, 8.9, 9.5], "HSE06-D3(BJ)": [7.1, 8.2, 9.0], "ωB97M-V": [6.3, 7.5, 8.4], "spread": [1.7, 1.5, 1.2]}, "desorption_of_its_by_product": "at once", "log10_chance_that_a_colliding_molecule_reacts_before_it_leaves": {"r²SCAN+rVV10": [-20.9, -17.8, -15.6], "rev-vdW-DF2": [-21.8, -18.5, -16.2], "optB88-vdW": [-17.6, -15.1, -13.3], "HSE06-D3(BJ)": [-20.9, -17.8, -15.6], "ωB97M-V": [-18.0, -15.4, -13.6], "spread": [4.2, 3.4, 2.9]}, "log10_rate_per_site_per_second_if_it_were_the_only_reaction": {"r²SCAN+rVV10": [-16.7, -13.6, -11.5], "rev-vdW-DF2": [-17.6, -14.3, -12.0], "optB88-vdW": [-13.3, -10.9, -9.2], "HSE06-D3(BJ)": [-16.7, -13.6, -11.4], "ωB97M-V": [-13.7, -11.2, -9.4], "spread": [4.3, 3.4, 2.8]}}, {"equation": "[C₅H₇O₂]* + Ru(tmm)(CO)₃ → [C₅H₇O₂]Ru(tmm)(CO)₂* + CO, where the inhibitor's group is in square brackets", "vibrations": "estimated", "over_its_transition_state_from_the_bound_molecule": {"log10_prefactor_per_second_at_250_C": 13.0, "log10_rate_constant_per_second": {"r²SCAN+rVV10": [-13.6, -8.6, -5.1], "rev-vdW-DF2": [-13.3, -8.3, -4.9], "optB88-vdW": [-13.0, -8.1, -4.7], "HSE06-D3(BJ)": [-14.2, -9.0, -5.5], "ωB97M-V": [-13.5, -8.5, -5.0], "spread": [1.2, 0.9, 0.8]}}, "log10_rate_per_site_per_second_if_it_were_the_only_reaction": {"r²SCAN+rVV10": [-19.7, -16.1, -13.6], "rev-vdW-DF2": [-20.5, -16.7, -14.1], "optB88-vdW": [-17.1, -13.9, -11.8], "HSE06-D3(BJ)": [-20.1, -16.4, -13.8], "ωB97M-V": [-19.0, -15.5, -13.1], "spread": [3.4, 2.8, 2.3]}}]}}, "on_the_layer_with_one_molecule_missing": {"the_layer_alone": {"room_above_the_roomiest_site_Å": 3.4, "gap_eV": {"r²SCAN+rVV10": 2.8, "HSE06-D3(BJ)": 3.6}, "band_edges_from_the_vacuum_eV": {"r²SCAN+rVV10": {"highest_filled": -5.42, "lowest_empty": -2.61}, "HSE06-D3(BJ)": {"highest_filled": -5.86, "lowest_empty": -2.26}}, "dipole_e_Å": 0.84}, "binding": {"value": {"quantity": "adsorption energy of the whole precursor, which is negative where it binds", "eV": {"r²SCAN+rVV10": -0.87, "HSE06-D3(BJ)": -0.95, "optB88-vdW": -1.08, "rev-vdW-DF2": -0.78, "ωB97M-V": -0.88}, "agreement": "The slab's 5 methods with dispersion agree on the sign, and span 0.30 eV, or 34% of r²SCAN+rVV10's value."}, "held_by": "hydrogen bonding of its O to the face's H", "shortest_distances_Å": {"its O to the face's H": 2.2}, "height_of_its_Ru_above_the_undisturbed_layer's_highest_heavy_atom_Å": -1.0, "bader_charge_of_the_bound_molecule_e": -0.01}, "reactions": [{"sort": "addition of the face's O–H to its tmm ligand and its Ru", "equation": "O–H* + Ru(tmm)(CO)₃ → O–Ru(CO)₃(tmm·H)*"}, {"sort": "loss of its CO to the gas", "equation": "Ru(tmm)(CO)₃ → Ru(tmm)(CO)₂* + CO", "outcome": "DFT converged a saddle. On the way in between the inhibitors, the potential found no hump that lay above both its own top of the reaction and a level 1.1 eV under the gas.", "doubts": ["Some of these results are doubtful; see the notes after them."], "values": [{"quantity": "energy of the saddle, from the layer and the gas apart", "eV": {"r²SCAN+rVV10": 0.79, "HSE06-D3(BJ)": 0.71, "optB88-vdW": 0.49, "rev-vdW-DF2": 0.9, "ωB97M-V": 0.58}, "agreement": "The slab's 5 methods with dispersion agree on the sign, and span 0.41 eV, or 52% of r²SCAN+rVV10's value."}, {"quantity": "barrier, from the bound precursor to the saddle", "eV": {"r²SCAN+rVV10": 1.66, "HSE06-D3(BJ)": 1.67, "optB88-vdW": 1.57, "rev-vdW-DF2": 1.68, "ωB97M-V": 1.46}, "agreement": "The slab's 5 methods with dispersion span 0.22 eV, or 13% of r²SCAN+rVV10's value."}, {"quantity": "that top less the same reaction's on the clean face, each from its own reactants apart, in its own cell and at its own best site, which needn't be the same one", "eV": {"r²SCAN+rVV10": 0.1, "HSE06-D3(BJ)": 0.07, "optB88-vdW": -0.05, "rev-vdW-DF2": 0.02, "ωB97M-V": -0.06}, "agreement": "The slab's 5 methods with dispersion disagree on the sign, and span 0.16 eV, or 160% of r²SCAN+rVV10's value."}, {"quantity": "reaction energy with all the products on the surface, from the layer and the gas apart", "eV": {"r²SCAN+rVV10": 0.46, "HSE06-D3(BJ)": 0.35, "optB88-vdW": 0.18, "rev-vdW-DF2": 0.58, "ωB97M-V": 0.19}, "agreement": "The slab's 5 methods with dispersion agree on the sign, and span 0.40 eV, or 87% of r²SCAN+rVV10's value."}, {"quantity": "reaction energy with its last product in the gas, from the layer and the gas apart", "eV": {"r²SCAN+rVV10": 0.62, "HSE06-D3(BJ)": 0.53, "optB88-vdW": 0.42, "rev-vdW-DF2": 0.73, "ωB97M-V": 0.35}, "agreement": "The slab's 5 methods with dispersion agree on the sign, and span 0.38 eV, or 61% of r²SCAN+rVV10's value."}], "states": [{"state": "the reaction's top", "energy_eV": 0.79, "lengths_Å": {"Ru139–O93": 2.78, "Ru139–C150": 2.84}, "height_of_its_Ru_above_the_undisturbed_layer's_highest_heavy_atom_Å": -1.8, "bonded_neighbours_Å": {"O93": "H94 0.98, Ta77 1.95", "Ru139": "C154 1.87, C152 1.88, C141 2.07, C143 2.13, C142 2.27, C140 2.29", "C150": "O151 1.13"}, "bader_charges_e": {"O93": -1.24, "Ru139": 0.87, "C150": 1.19}, "gap_eV": {"r²SCAN+rVV10": 2.55, "HSE06-D3(BJ)": 3.38}, "dipole_e_Å": 0.63}, {"state": "the products on the surface", "energy_eV": 0.46, "lengths_Å": {"Ru139–O93": 2.3, "Ru139–C150": 4.01}, "height_of_its_Ru_above_the_undisturbed_layer's_highest_heavy_atom_Å": -2.0, "bonded_neighbours_Å": {"O93": "H94 0.98, Ta77 2.00, Ru139 2.30", "Ru139": "C154 1.87, C152 1.88, C141 2.07, C143 2.16, C140 2.24, C142 2.28, O93 2.30", "C150": "O151 1.13"}, "bader_charges_e": {"O93": -1.25, "Ru139": 0.91, "C150": 1.21}, "gap_eV": {"r²SCAN+rVV10": 2.49, "HSE06-D3(BJ)": 3.34}, "dipole_e_Å": 0.48}, {"state": "the surface without what leaves", "energy_eV": 0.62, "lengths_Å": {"Ru139–O93": 2.29}, "height_of_its_Ru_above_the_undisturbed_layer's_highest_heavy_atom_Å": -1.8, "bonded_neighbours_Å": {"O93": "H94 0.98, Ta77 1.99, Ru139 2.29", "Ru139": "C154 1.87, C152 1.88, C141 2.07, C143 2.16, C140 2.23, C142 2.27, O93 2.29"}, "bader_charges_e": {"O93": -1.24, "Ru139": 0.92}, "gap_eV": {"r²SCAN+rVV10": 2.43, "HSE06-D3(BJ)": 3.3}, "dipole_e_Å": 0.47}], "positions_Å": {"the reaction's top": "Ta77 6.68 0.28 16.10; O93 6.64 0.05 18.03; H94 6.34 -0.76 18.51; Ru139 8.90 0.14 19.66; C140 9.91 2.13 20.15; C141 10.72 1.12 19.57; C142 10.52 0.79 18.20; C143 10.88 -0.03 20.43; H144 9.99 2.32 21.21; H145 9.53 2.93 19.53; H146 11.11 -0.01 17.77; H147 10.20 1.56 17.51; H148 11.43 -0.89 20.05; H149 10.96 0.13 21.50; C150 6.92 2.17 19.49; O151 5.96 2.36 20.05; C152 8.01 -0.08 21.30; O153 7.59 -0.21 22.36; C154 8.79 -1.67 19.18; O155 8.91 -2.80 18.98"}, "notes_on_the_results": {"doubts": ["Its saddle wasn't followed down to the reactants and the products."]}}, {"sort": "an attack at a lone pair of the inhibitor's O", "equation": "[C₅H₇O₂]* + Ru(tmm)(CO)₃ → [C₅H₇O₂]Ru(tmm)(CO)₂* + CO", "outcome": "DFT converged a saddle, which in the learned potential leads from the whole precursor to the products. On the way in between the inhibitors, the potential found no hump that lay above both its own top of the reaction and a level 1.1 eV under the gas.", "values": [{"quantity": "energy of the saddle, from the layer and the gas apart", "eV": {"r²SCAN+rVV10": 0.95, "HSE06-D3(BJ)": 0.92, "optB88-vdW": 0.68, "rev-vdW-DF2": 1.06, "ωB97M-V": 0.75}, "agreement": "The slab's 5 methods with dispersion agree on the sign, and span 0.38 eV, or 40% of r²SCAN+rVV10's value."}, {"quantity": "barrier, from the bound precursor to the saddle", "eV": {"r²SCAN+rVV10": 1.82, "HSE06-D3(BJ)": 1.87, "optB88-vdW": 1.75, "rev-vdW-DF2": 1.83, "ωB97M-V": 1.63}, "agreement": "The slab's 5 methods with dispersion span 0.24 eV, or 13% of r²SCAN+rVV10's value."}, {"quantity": "reaction energy with all the products on the surface, from the layer and the gas apart", "eV": {"r²SCAN+rVV10": 0.44, "HSE06-D3(BJ)": 0.41, "optB88-vdW": 0.22, "rev-vdW-DF2": 0.59, "ωB97M-V": 0.17}, "agreement": "The slab's 5 methods with dispersion agree on the sign, and span 0.42 eV, or 95% of r²SCAN+rVV10's value."}, {"quantity": "reaction energy with its last product in the gas, from the layer and the gas apart", "eV": {"r²SCAN+rVV10": 0.69, "HSE06-D3(BJ)": 0.63, "optB88-vdW": 0.52, "rev-vdW-DF2": 0.79, "ωB97M-V": 0.42}, "agreement": "The slab's 5 methods with dispersion agree on the sign, and span 0.37 eV, or 54% of r²SCAN+rVV10's value."}], "states": [{"state": "the reaction's top", "energy_eV": 0.95, "lengths_Å": {"Ru139–O127": 2.85, "Ru139–C150": 2.81}, "height_of_its_Ru_above_the_undisturbed_layer's_highest_heavy_atom_Å": -1.4, "bonded_neighbours_Å": {"O127": "C126 1.25", "Ru139": "C154 1.87, C152 1.89, C141 2.07, C143 2.12, C142 2.27, C140 2.32", "C150": "O151 1.13"}, "bader_charges_e": {"O127": -1.23, "Ru139": 0.87, "C150": 1.17}, "gap_eV": {"r²SCAN+rVV10": 2.61, "HSE06-D3(BJ)": 3.52}, "dipole_e_Å": 0.7}, {"state": "the products on the surface", "energy_eV": 0.44, "lengths_Å": {"Ru139–O127": 2.24, "Ru139–C150": 3.8}, "height_of_its_Ru_above_the_undisturbed_layer's_highest_heavy_atom_Å": -1.5, "bonded_neighbours_Å": {"O127": "C126 1.27, Ru139 2.24", "Ru139": "C154 1.87, C152 1.88, C141 2.06, C143 2.15, C142 2.24, C140 2.29, O127 2.24", "C150": "O151 1.13"}, "bader_charges_e": {"O127": -1.21, "Ru139": 0.93, "C150": 1.21}, "gap_eV": {"r²SCAN+rVV10": 2.47, "HSE06-D3(BJ)": 3.34}, "dipole_e_Å": 0.64}, {"state": "the surface without what leaves", "energy_eV": 0.69, "lengths_Å": {"Ru139–O127": 2.23}, "height_of_its_Ru_above_the_undisturbed_layer's_highest_heavy_atom_Å": -1.5, "bonded_neighbours_Å": {"O127": "C126 1.27, Ru139 2.23", "Ru139": "C154 1.86, C152 1.89, C141 2.06, C143 2.16, C142 2.24, C140 2.30, O127 2.23"}, "bader_charges_e": {"O127": -1.21, "Ru139": 0.93}, "gap_eV": {"r²SCAN+rVV10": 2.45, "HSE06-D3(BJ)": 3.33}, "dipole_e_Å": 0.64}]}], "rates": {"celsius": [150, 250, 350], "gas_pressure_Pa": 10, "log10_collisions_with_a_site_per_second": [4.2, 4.2, 4.1], "the_whole_molecule": {"vibrations": "estimated", "entropy_of_adsorption_J_per_mol_K_at_250_C_and_1_bar": -184, "desorption": {"log10_prefactor_per_second_at_250_C": 17.6, "arrhenius_activation_energy_eV_at_250_C": {"r²SCAN+rVV10": 0.76, "rev-vdW-DF2": 0.66, "optB88-vdW": 0.96, "HSE06-D3(BJ)": 0.84, "ωB97M-V": 0.77}, "log10_rate_constant_per_second": {"r²SCAN+rVV10": [8.5, 10.3, 11.4], "rev-vdW-DF2": [9.6, 11.2, 12.2], "optB88-vdW": [6.1, 8.3, 9.8], "HSE06-D3(BJ)": [7.5, 9.5, 10.8], "ωB97M-V": [8.4, 10.2, 11.3], "spread": [3.5, 2.9, 2.4]}}, "log10_share_of_sites_taken_if_it_did_not_react": {"r²SCAN+rVV10": [-4.3, -6.1, -7.3], "rev-vdW-DF2": [-5.4, -7.0, -8.1], "optB88-vdW": [-1.8, -4.1, -5.6], "HSE06-D3(BJ)": [-3.3, -5.3, -6.6], "ωB97M-V": [-4.2, -6.0, -7.2], "spread": [3.6, 2.9, 2.5]}}, "reactions": [{"equation": "O–H* + Ru(tmm)(CO)₃ → O–Ru(CO)₃(tmm·H)*"}, {"equation": "Ru(tmm)(CO)₃ → Ru(tmm)(CO)₂* + CO", "vibrations": "calculated and estimated", "over_its_transition_state_from_the_bound_molecule": {"log10_prefactor_per_second_at_250_C": 14.2, "arrhenius_activation_energy_eV_at_250_C": {"r²SCAN+rVV10": 1.64, "rev-vdW-DF2": 1.66, "optB88-vdW": 1.55, "HSE06-D3(BJ)": 1.65, "ωB97M-V": 1.45}, "log10_rate_constant_per_second": {"r²SCAN+rVV10": [-5.4, -1.7, 0.9], "rev-vdW-DF2": [-5.6, -1.8, 0.7], "optB88-vdW": [-4.3, -0.8, 1.6], "HSE06-D3(BJ)": [-5.5, -1.7, 0.8], "ωB97M-V": [-3.1, 0.2, 2.5], "spread": [2.5, 2.0, 1.8]}}, "log10_reverse_rate_constant_per_second": {"r²SCAN+rVV10": [9.7, 10.4, 10.9], "rev-vdW-DF2": [9.7, 10.5, 11.0], "optB88-vdW": [9.9, 10.6, 11.1], "HSE06-D3(BJ)": [9.2, 10.1, 10.6], "ωB97M-V": [8.9, 9.8, 10.4], "spread": [1.0, 0.8, 0.7]}, "desorption_of_its_by_product": "at once", "log10_chance_that_a_colliding_molecule_reacts_before_it_leaves": {"r²SCAN+rVV10": [-13.9, -11.9, -10.6], "rev-vdW-DF2": [-15.3, -13.0, -11.4], "optB88-vdW": [-10.4, -9.0, -8.1], "HSE06-D3(BJ)": [-13.0, -11.2, -9.9], "ωB97M-V": [-11.5, -9.9, -8.9], "spread": [4.9, 4.0, 3.3]}, "log10_rate_per_site_per_second_if_it_were_the_only_reaction": {"r²SCAN+rVV10": [-9.7, -7.8, -6.4], "rev-vdW-DF2": [-11.0, -8.8, -7.3], "optB88-vdW": [-6.1, -4.9, -4.0], "HSE06-D3(BJ)": [-8.8, -7.0, -5.8], "ωB97M-V": [-7.2, -5.8, -4.7], "spread": [4.9, 3.9, 3.3]}}, {"equation": "[C₅H₇O₂]* + Ru(tmm)(CO)₃ → [C₅H₇O₂]Ru(tmm)(CO)₂* + CO, where the inhibitor's group is in square brackets", "vibrations": "calculated and estimated", "over_its_transition_state_from_the_bound_molecule": {"log10_prefactor_per_second_at_250_C": 13.9, "log10_rate_constant_per_second": {"r²SCAN+rVV10": [-7.5, -3.4, -0.6], "rev-vdW-DF2": [-7.6, -3.5, -0.7], "optB88-vdW": [-6.7, -2.8, -0.1], "HSE06-D3(BJ)": [-8.1, -3.9, -1.1], "ωB97M-V": [-5.3, -1.6, 0.9], "spread": [2.8, 2.3, 2.0]}}, "log10_rate_per_site_per_second_if_it_were_the_only_reaction": {"r²SCAN+rVV10": [-11.8, -9.5, -7.9], "rev-vdW-DF2": [-13.1, -10.5, -8.8], "optB88-vdW": [-8.5, -6.9, -5.7], "HSE06-D3(BJ)": [-11.5, -9.2, -7.7], "ωB97M-V": [-9.4, -7.6, -6.3], "spread": [4.6, 3.6, 3.1]}}]}}, "run_times": ["annealing of the layer with the learned potential PET-MAD and D3(BJ), 2 runs (138 to 150 atoms): 653 to 1,023 s each on 16 vCPUs (AMD EPYC).", "search for the precursor's poses on the layer with the learned potential PET-MAD and D3(BJ), 2 runs (155 to 167 atoms): 555 to 873 s each on 16 vCPUs (AMD EPYC, Intel Xeon).", "search for the precursor's reaction in the layer with the learned potential PET-MAD and D3(BJ), 6 runs (155 to 167 atoms): 2,451 to 3,215 s each on 16 vCPUs (AMD EPYC).", "r²SCAN+rVV10 relaxation of a molecule in the DFT code, with the learned potential PET-MAD choosing the steps, 2 runs (2 to 17 atoms): 14 to 42 s each on 8 vCPUs (AMD EPYC).", "r²SCAN+rVV10 single point of a molecule in the DFT code, with a search for lower electronic states, 2 runs (2 to 17 atoms): 18 to 45 s each on 8 vCPUs (AMD EPYC).", "r²SCAN+rVV10 relaxation, with the learned potential PET-MAD choosing the steps, 25 runs (138 to 167 atoms): 42 to 489 s each on 16 vCPUs (AMD EPYC, Intel Xeon).", "anneals by molecular dynamics, and relaxations with a learned potential, and not DFT, 10 runs (155 to 167 atoms): 59 to 213 s each on one shared H100.", "r²SCAN+rVV10 single point, with a search for lower electronic states, 21 runs (138 to 167 atoms): 122 to 1,085 s each on 16 vCPUs (AMD EPYC, Intel Xeon).", "r²SCAN+rVV10 search for a saddle in the DFT code, with the learned potential PET-MAD choosing the steps, 9 runs (155 to 167 atoms): 261 to 957 s each on 16 vCPUs (AMD EPYC, Intel Xeon).", "rev-vdW-DF2 single point, with a search for lower electronic states, 3 runs (138 to 167 atoms): 85 to 309 s each on 16 vCPUs (AMD EPYC, Intel Xeon).", "optB88-vdW single point, with a search for lower electronic states, 3 runs (138 to 167 atoms): 81 to 165 s each on 16 vCPUs (AMD EPYC, Intel Xeon).", "HSE06-D3(BJ) single point, with a search for lower electronic states, 2 runs (150 to 167 atoms): 595 to 680 s each on 16 vCPUs (AMD EPYC, Intel Xeon).", "ωB97M-V single point, with a search for lower electronic states, 2 runs (150 to 167 atoms): 2,736 to 3,154 s each on 16 vCPUs (AMD EPYC, Intel Xeon).", "rev-vdW-DF2 single point of a molecule in the DFT code, with a search for lower electronic states, 2 runs (2 to 17 atoms): 12 to 36 s each on 8 vCPUs (AMD EPYC).", "optB88-vdW single point of a molecule in the DFT code, with a search for lower electronic states, 2 runs (2 to 17 atoms): 10 to 38 s each on 8 vCPUs (AMD EPYC).", "HSE06-D3(BJ) single point of a molecule in the DFT code, with a search for lower electronic states (17 atoms): 16 s on one H200.", "ωB97M-V single point of a molecule in the DFT code, with a search for lower electronic states (17 atoms): 24 s on one H200.", "HSE06-D3(BJ) single point of a molecule in the DFT code, with a search for lower electronic states (2 atoms): 11 s on 8 vCPUs (AMD EPYC).", "ωB97M-V single point of a molecule in the DFT code, with a search for lower electronic states (2 atoms): 28 s on 8 vCPUs (AMD EPYC).", "rev-vdW-DF2 single points on 9 structures in the DFT code, with a search for lower electronic states, 2 runs (155 to 167 atoms): 1,249 to 5,345 s each on 16 vCPUs (Intel Xeon).", "optB88-vdW single points on 9 structures in the DFT code, with a search for lower electronic states, 2 runs (155 to 167 atoms): 680 to 3,277 s each on 16 vCPUs (AMD EPYC, Intel Xeon).", "HSE06-D3(BJ) single points on 9 structures in the DFT code, with a search for lower electronic states, 2 runs (155 to 167 atoms): 6,912 to 15,308 s each on 16 vCPUs (Intel Xeon).", "ωB97M-V single points on 9 structures in the DFT code, with a search for lower electronic states, 2 runs (155 to 167 atoms): 20,507 to 23,934 s each on 16 vCPUs (AMD EPYC, Intel Xeon).", "HSE06-D3(BJ) single point, with a search for lower electronic states (138 atoms): 26 s on one H200.", "ωB97M-V single point, with a search for lower electronic states (138 atoms): 43 s on one H200.", "r²SCAN+rVV10 force constants by finite differences in the DFT code, 9 runs (138 to 155 atoms): 360 to 6,085 s each on 16 vCPUs (AMD EPYC, Intel Xeon).", "r²SCAN+rVV10 force constants by finite differences in the DFT code (17 atoms): 810 s on 8 vCPUs (AMD EPYC)."]}